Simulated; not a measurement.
{"material": "amorphous Mg₀.₆Al₀.₄O₁.₂ on 3C-SiC", "family": "amorphous insulators on silicon, germanium and other cubic channels", "design": {"channel": "3C-SiC", "host": "Mg", "guest": "Al", "share": 0.4, "nitrogen": 0}, "what": "one cell of amorphous Mg₀.₆Al₀.₄O₁.₂", "formula": "Al24Mg36O72", "method": "Quenched from the melt with the learned potential PET-MAD, which also gave the vibrations, and relaxed with its cell in r²SCAN (our DFT code). The gap with vibrations is from one snapshot, so its difference from the gap at rest is noisy. A gap is at Γ. It passes over one filled level for every 20 anions, and up to as many empty ones that are spread over fewer than ten atoms. The optical permittivity is from r²SCAN in VASP.", "check_against_measurements": {"summary": "This method failed its check, against internal photoemission from one group on 12 channels and photoemission from seven groups on silicon. Between channels, a change in the insulator's conduction edge over the channel's valence edge was 0.68 eV off (root mean square), where 0.5 was allowed and predicting no change gives 0.70. A change of insulator was 0.69 eV off for electrons, against 0.64, and 0.87 for holes, against 0.92. Without silica, both were about twice as far off as predicting no change. Against internal photoemission, the conduction edges of insulators other than silica lay 0.5 eV too low on silicon, on average, and 0.5 eV too high on germanium. Barriers for holes were 0.7 eV too high on average, and Al₂O₃'s and HfO₂'s on silicon 0.9 to 2.3 eV too high. Nine of the alloy channels weren't compared, SiGe among them. The channel's gap, which the barrier for electrons subtracts, is unchecked, as are the density, the permittivity and the bonds.", "properties": {}}, "caveats": ["By our own rule, a cell is partly crystallised if its cations' strongest Bragg peak is over half a perfect crystal's. Glassy ones have 0.15 to 0.4 of it, and some lie between.", "The hybrid's gaps of these glasses can miss those of real films by about 2 eV either way. Silica's is 9.9 eV against a measured 8.9 (Afanas'ev and Stesmans, 2000)."], "quench_ps": 14.4, "partly_crystallised": false, "density_g_cm3": 2.761, "optical_permittivity_zz": 2.678, "gap_ev": {"r2scan": 3.643, "hse06": 4.678, "dielectric_dependent_pbe0": 6.599, "dielectric_dependent_pbe0_with_vibrations": 6.393}, "cations": {"Al": {"anions_around": 4.0, "median_bond_angstrom": 1.766}, "Mg": {"anions_around": 4.528, "median_bond_angstrom": 2.019}}, "largest_force_left_ev_angstrom": 0.028, "structure_from_learned_potential": {"lattice_angstrom": [[11.729, 0.0, 0.0], [0.0, 11.729, 0.0], [0.0, 0.0, 11.729]], "sites_fractional": [["Al", 0.6668, 0.9713, 0.248], ["Al", 0.9891, 0.256, 0.8691], ["Mg", 0.8958, 0.7103, 0.8466], ["O", 0.2926, 0.714, 0.0303], ["O", 0.7872, 0.1635, 0.0904], ["Al", 0.8142, 0.2517, 0.7413], ["Mg", 0.4343, 0.1533, 0.8355], ["Al", 0.299, 0.9642, 0.8658], ["Mg", 0.1817, 0.3448, 0.6364], ["O", 0.3189, 0.8671, 0.3799], ["O", 0.1365, 0.6454, 0.7938], ["Al", 0.6426, 0.1953, 0.1208], ["O", 0.3411, 0.1228, 0.3028], ["O", 0.5323, 0.2012, 0.6889], ["O", 0.3811, 0.9175, 0.1529], ["O", 0.4679, 0.4157, 0.8109], ["O", 0.1767, 0.0011, 0.2146], ["O", 0.6043, 0.9496, 0.7239], ["Mg", 0.3701, 0.3226, 0.0883], ["Mg", 0.8602, 0.5109, 0.2557], ["Al", 0.2919, 0.8351, 0.6314], ["O", 0.7667, 0.3682, 0.6651], ["Mg", 0.6432, 0.5798, 0.161], ["O", 0.8471, 0.7898, 0.7032], ["O", 0.0038, 0.9, 0.373], ["Al", 0.4383, 0.2126, 0.5678], ["Mg", 0.1468, 0.7417, 0.9236], ["O", 0.956, 0.4713, 0.4311], ["O", 0.425, 0.0172, 0.9354], ["Mg", 0.2361, 0.0811, 0.6315], ["O", 0.1832, 0.9311, 0.616], ["Mg", 0.0293, 0.7361, 0.3438], ["O", 0.6603, 0.4984, 0.8082], ["Al", 0.2081, 0.6039, 0.6732], ["Mg", 0.0064, 0.6826, 0.109], ["Mg", 0.5898, 0.3697, 0.703], ["Mg", 0.2333, 0.8551, 0.1026], ["Mg", 0.0038, 0.3122, 0.3509], ["O", 0.1953, 0.3823, 0.8014], ["O", 0.905, 0.6821, 0.2462], ["Al", 0.6379, 0.0837, 0.6606], ["Al", 0.0478, 0.5695, 0.4952], ["O", 0.6328, 0.2119, 0.2675], ["O", 0.785, 0.803, 0.4512], ["Mg", 0.6659, 0.5383, 0.4723], ["Al", 0.8431, 0.7244, 0.5707], ["O", 0.1835, 0.9135, 0.9483], ["O", 0.1363, 0.6165, 0.3826], ["O", 0.5565, 0.9729, 0.3471], ["Mg", 0.1769, 0.1708, 0.2395], ["Mg", 0.8255, 0.976, 0.4601], ["Mg", 0.7895, 0.1236, 0.93], ["O", 0.1043, 0.791, 0.1925], ["Al", 0.3136, 0.9752, 0.2766], ["Mg", 0.0788, 0.5022, 0.8678], ["Al", 0.3932, 0.5229, 0.273], ["O", 0.9806, 0.7842, 0.9739], ["Al", 0.7836, 0.5129, 0.7295], ["O", 0.7089, 0.6081, 0.323], ["O", 0.7358, 0.1297, 0.7639], ["Mg", 0.8543, 0.4377, 0.9728], ["O", 0.7518, 0.7645, 0.9199], ["O", 0.3895, 0.0737, 0.5556], ["Al", 0.05, 0.9257, 0.2346], ["O", 0.5959, 0.0411, 0.1226], ["O", 0.9446, 0.0198, 0.5699], ["Mg", 0.7595, 0.8965, 0.7965], ["O", 0.4903, 0.6182, 0.2209], ["O", 0.3491, 0.5555, 0.6764], ["Al", 0.4974, 0.8434, 0.7226], ["Al", 0.3309, 0.3924, 0.8659], ["O", 0.3587, 0.2592, 0.9292], ["Mg", 0.2818, 0.7006, 0.4179], ["Al", 0.4883, 0.9554, 0.0547], ["O", 0.0146, 0.3734, 0.9571], ["O", 0.9976, 0.1901, 0.2268], ["O", 0.7129, 0.3839, 0.4128], ["Mg", 0.0544, 0.3162, 0.1085], ["O", 0.1734, 0.3179, 0.3418], ["O", 0.9049, 0.2386, 0.4751], ["O", 0.5462, 0.4879, 0.5855], ["O", 0.2637, 0.5432, 0.2035], ["Mg", 0.575, 0.3501, 0.3297], ["O", 0.9473, 0.9738, 0.1327], ["O", 0.5416, 0.8244, 0.0125], ["O", 0.4393, 0.8238, 0.5861], ["O", 0.3427, 0.3355, 0.5701], ["O", 0.9602, 0.2333, 0.7166], ["O", 0.4264, 0.3772, 0.2521], ["Mg", 0.5729, 0.4419, 0.9488], ["Mg", 0.7428, 0.1996, 0.406], ["O", 0.2278, 0.7149, 0.5757], ["O", 0.3709, 0.5444, 0.4221], ["Mg", 0.3314, 0.2882, 0.3735], ["Mg", 0.0139, 0.9717, 0.9606], ["Mg", 0.2108, 0.186, 0.9426], ["O", 0.5686, 0.2957, 0.0411], ["O", 0.4936, 0.2541, 0.4386], ["O", 0.7834, 0.5835, 0.5931], ["Mg", 0.1412, 0.4777, 0.2889], ["Mg", 0.8427, 0.3904, 0.5142], ["O", 0.6967, 0.0871, 0.5259], ["O", 0.1241, 0.4998, 0.602], ["O", 0.8456, 0.9742, 0.918], ["O", 0.7914, 0.0513, 0.303], ["O", 0.8342, 0.2827, 0.8867], ["Mg", 0.4488, 0.707, 0.0886], ["O", 0.2103, 0.2532, 0.0998], ["Mg", 0.4499, 0.9325, 0.4669], ["Mg", 0.5044, 0.1272, 0.3328], ["O", 0.2733, 0.0947, 0.7958], ["Al", 0.7788, 0.7411, 0.31], ["Al", 0.6116, 0.7211, 0.9275], ["O", 0.7311, 0.8414, 0.2048], ["O", 0.0486, 0.1376, 0.9308], ["Mg", 0.5055, 0.5701, 0.7438], ["O", 0.1334, 0.1966, 0.5776], ["O", 0.7747, 0.4936, 0.106], ["Al", 0.9892, 0.1606, 0.5781], ["O", 0.3508, 0.8584, 0.7734], ["Al", 0.3984, 0.4803, 0.5558], ["Al", 0.2464, 0.5735, 0.0597], ["Mg", 0.0457, 0.8908, 0.5394], ["O", 0.0009, 0.4292, 0.2149], ["O", 0.3315, 0.4702, 0.9951], ["Al", 0.884, 0.1017, 0.1887], ["O", 0.5674, 0.6019, 0.0067], ["O", 0.9847, 0.7067, 0.5207], ["O", 0.5511, 0.7225, 0.7888], ["O", 0.1051, 0.5869, 0.0157], ["O", 0.8957, 0.5389, 0.8267], ["Mg", 0.8273, 0.8591, 0.0435]]}, "structure_after_r2scan": {"lattice_angstrom": [[11.998, -0.026, 0.019], [-0.026, 11.569, 0.02], [0.019, 0.02, 11.59]], "sites_fractional": [["Al", 0.6656, 0.965, 0.251], ["Al", 0.9826, 0.2548, 0.8678], ["Mg", 0.8901, 0.715, 0.8447], ["O", 0.2854, 0.7206, 0.036], ["O", 0.7969, 0.1628, 0.0949], ["Al", 0.8171, 0.2481, 0.7335], ["Mg", 0.4759, 0.1839, 0.8866], ["Al", 0.3051, 0.9814, 0.8685], ["Mg", 0.1872, 0.3399, 0.6416], ["O", 0.3165, 0.8695, 0.3829], ["O", 0.1499, 0.641, 0.8022], ["Al", 0.6526, 0.1808, 0.1123], ["O", 0.3368, 0.1273, 0.3043], ["O", 0.5407, 0.2017, 0.686], ["O", 0.3784, 0.9288, 0.1544], ["O", 0.478, 0.4014, 0.8181], ["O", 0.176, 0.0028, 0.216], ["O", 0.6062, 0.9485, 0.724], ["Mg", 0.3246, 0.3524, 0.1078], ["Mg", 0.8466, 0.5035, 0.2409], ["Al", 0.2952, 0.8414, 0.6346], ["O", 0.7682, 0.3668, 0.6591], ["Mg", 0.6353, 0.5836, 0.156], ["O", 0.8462, 0.7944, 0.7], ["O", 0.0075, 0.8986, 0.376], ["Al", 0.4417, 0.2078, 0.5716], ["Mg", 0.1467, 0.7534, 0.9204], ["O", 0.9699, 0.4627, 0.4437], ["O", 0.4323, 0.0253, 0.9391], ["Mg", 0.2357, 0.0846, 0.6382], ["O", 0.1826, 0.9316, 0.6221], ["Mg", 0.027, 0.7323, 0.3446], ["O", 0.6627, 0.4971, 0.8005], ["Al", 0.2194, 0.6023, 0.68], ["Mg", 0.0036, 0.6933, 0.1051], ["Mg", 0.596, 0.3665, 0.697], ["Mg", 0.2332, 0.8655, 0.1028], ["Mg", 0.0049, 0.306, 0.3576], ["O", 0.2057, 0.3686, 0.812], ["O", 0.9039, 0.6764, 0.2425], ["Al", 0.6381, 0.0831, 0.6584], ["Al", 0.0562, 0.5668, 0.5031], ["O", 0.6235, 0.2193, 0.252], ["O", 0.7911, 0.7995, 0.4468], ["Mg", 0.6664, 0.5389, 0.4692], ["Al", 0.8474, 0.7237, 0.5687], ["O", 0.1876, 0.9228, 0.947], ["O", 0.1374, 0.616, 0.3835], ["O", 0.5539, 0.9747, 0.3457], ["Mg", 0.1724, 0.1739, 0.239], ["Mg", 0.8266, 0.9773, 0.4652], ["Mg", 0.7697, 0.134, 0.9291], ["O", 0.104, 0.7913, 0.1918], ["Al", 0.3094, 0.9792, 0.2792], ["Mg", 0.0926, 0.4981, 0.8751], ["Al", 0.3878, 0.5219, 0.276], ["O", 0.9807, 0.7914, 0.9658], ["Al", 0.7843, 0.5127, 0.7233], ["O", 0.7066, 0.6052, 0.3136], ["O", 0.7414, 0.1239, 0.7563], ["Mg", 0.8544, 0.441, 0.9625], ["O", 0.7497, 0.7685, 0.9214], ["O", 0.3847, 0.0716, 0.5591], ["Al", 0.0519, 0.9268, 0.2366], ["O", 0.6036, 0.0302, 0.1206], ["O", 0.9452, 0.0167, 0.5753], ["Mg", 0.7637, 0.9095, 0.7911], ["O", 0.4825, 0.6128, 0.2125], ["O", 0.3549, 0.5464, 0.6856], ["Al", 0.4968, 0.8469, 0.7244], ["Al", 0.3407, 0.3943, 0.8725], ["O", 0.3628, 0.2714, 0.9618], ["Mg", 0.2794, 0.7033, 0.4217], ["Al", 0.488, 0.9517, 0.057], ["O", 0.0083, 0.3762, 0.953], ["O", 0.9971, 0.1809, 0.2351], ["O", 0.7146, 0.3825, 0.4069], ["Mg", 0.0337, 0.3063, 0.1068], ["O", 0.1719, 0.3176, 0.343], ["O", 0.901, 0.2324, 0.4756], ["O", 0.5459, 0.4852, 0.5802], ["O", 0.2602, 0.5236, 0.2004], ["Mg", 0.5706, 0.3507, 0.3329], ["O", 0.9472, 0.9685, 0.1357], ["O", 0.5349, 0.8171, 0.0139], ["O", 0.439, 0.8238, 0.5873], ["O", 0.345, 0.3317, 0.5675], ["O", 0.9612, 0.2344, 0.7143], ["O", 0.4222, 0.3752, 0.2565], ["Mg", 0.5996, 0.4301, 0.9463], ["Mg", 0.738, 0.1973, 0.4031], ["O", 0.2357, 0.7149, 0.5825], ["O", 0.3686, 0.5481, 0.425], ["Mg", 0.3256, 0.2845, 0.3838], ["Mg", 0.0114, 0.9791, 0.9582], ["Mg", 0.2087, 0.2062, 0.9338], ["O", 0.6113, 0.2395, 0.9789], ["O", 0.4973, 0.2467, 0.4394], ["O", 0.7834, 0.5835, 0.5859], ["Mg", 0.1288, 0.4749, 0.2876], ["Mg", 0.8437, 0.3895, 0.5089], ["O", 0.6983, 0.0827, 0.5233], ["O", 0.1361, 0.4985, 0.609], ["O", 0.8421, 0.9854, 0.9195], ["O", 0.7861, 0.0491, 0.304], ["O", 0.8334, 0.2849, 0.8798], ["Mg", 0.4414, 0.688, 0.0684], ["O", 0.1884, 0.2637, 0.0992], ["Mg", 0.4484, 0.9349, 0.4671], ["Mg", 0.499, 0.1295, 0.3189], ["O", 0.2709, 0.111, 0.8014], ["Al", 0.7812, 0.7375, 0.3058], ["Al", 0.6128, 0.7227, 0.9254], ["O", 0.7314, 0.8376, 0.2022], ["O", 0.0492, 0.1438, 0.9344], ["Mg", 0.5091, 0.565, 0.7505], ["O", 0.1316, 0.1956, 0.575], ["O", 0.7543, 0.4796, 0.0923], ["Al", 0.9905, 0.159, 0.5783], ["O", 0.3548, 0.8705, 0.776], ["Al", 0.4003, 0.4789, 0.5573], ["Al", 0.2351, 0.5821, 0.0633], ["Mg", 0.0482, 0.8914, 0.5435], ["O", 0.9863, 0.4215, 0.2177], ["O", 0.3229, 0.4911, 0.987], ["Al", 0.8847, 0.0953, 0.1937], ["O", 0.5685, 0.5946, 0.9967], ["O", 0.9882, 0.7035, 0.5256], ["O", 0.5489, 0.7223, 0.7885], ["O", 0.0973, 0.5877, 0.0235], ["O", 0.8904, 0.5445, 0.8218], ["Mg", 0.8244, 0.8672, 0.0418]]}, "run_times": ["r²SCAN and HSE06 on the channel's crystal in our DFT code (8 atoms): 9 s on 16 vCPUs (AMD EPYC).", "melt, quench and vibrations of the glass with PET-MAD, 6 runs (132 atoms): 1,480 to 3,333 s each on 4 vCPUs (AMD EPYC, Intel Xeon).", "r²SCAN relaxation of the glass in our DFT code, 6 runs (132 atoms): 103 to 296 s each on 16 vCPUs (AMD EPYC).", "levels of the glass in our DFT code, once with HSE06 and twice with dielectric-dependent PBE0, 6 runs (132 atoms): 271 to 443 s each on 16 vCPUs (AMD EPYC).", "melt and quench of the insulator on the channel with PET-MAD, 10 runs (249 atoms): 792 to 1,650 s each on 16 vCPUs (AMD EPYC, Intel Xeon).", "r²SCAN relaxation of the stack in our DFT code, 10 runs (249 atoms): 67 to 174 s each on 16 vCPUs (AMD EPYC, Intel Xeon)."]}